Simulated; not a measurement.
{"formula": "Sr6SnGe2", "space_group": "Immm", "property": "magnetic ground state among collinear orders", "method": {"name": "r²SCAN", "program": "dft", "known_error": "On metals with no moment on V to Ni or in an f shell in our tests, it told rightly whether a magnet has a net moment or is an antiferromagnet in 4 of 7, gave moments to 7 of 18 that have no magnetic order, and made weak magnets' moments several times too large. Its competing phases and elements may have used any of our builds. Put on one zero, their energies agreed within 0.13 meV per atom in nine of ten, but about one magnetic run in fifty ended in another state."}, "notes": ["The moments are spins alone, and a site's is that within a sphere whose radius is about 0.4 of its atom's shortest bond.", "A label such as Sr1 counts that element's sites, in the structure's order.", "The values with spin–orbit coupling rest on a further run, with no atom moved and the spins started along c. All the others leave it out."], "caution": "Some of these results are doubtful; see the notes after them.", "structure": {"cell": {"a": 10.429, "b": 10.862, "c": 11.502}, "sites": [["Sr", "8l", 0, 0.195, 0.242], ["Sr", "8m", 0.3165, 0, 0.335], ["Sr", "8n", 0.2807, 0.1778, 0], ["Sn", "2a", 0, 0, 0], ["Sn", "2c", 0.5, 0.5, 0], ["Ge", "4g", 0, 0.3315, 0], ["Ge", "4j", 0.5, 0, 0.1148]], "relaxed_in": "r²SCAN", "starting_structure": "a calculated one from the Alexandria database"}, "values": {"magnetic_order": "ferromagnetic", "kind_of_order_is_decided_in_this_method": false, "net_moment_μB_per_formula_unit": 1.87, "magnetisation_T": 0.067, "site_moments_μB": {"Sr1": 0.07, "Sr2": 0.05, "Sr3": 0.06, "Sn1": 0.04, "Sn2": 0.05, "Ge1": 0.04, "Ge2": 0.03}, "with_spin_orbit": {"net_spin_moment_μB_per_formula_unit": 1.96}, "without_it_on_the_same_k_points": {"net_spin_moment_μB_per_formula_unit": 1.96}, "list_of_orders": [{"order": "parallel spins", "energy_meV_per_magnetic_atom": 0}, {"order": "no moments", "energy_meV_per_magnetic_atom": 33}]}, "ground_state": {"method": "r²SCAN", "program": "dft", "energy_above_hull_meV_per_atom": 85}, "notes_on_the_results": {"notes": ["By their coarse meshes of k-points, the list's energies can be several meV off.", "The polarisation is averaged over about 0.1 eV, and is negative since it favours the minority spin.", "The magnetic order is undecided, since a rougher run with opposed spins, which are slight within the atomic spheres, ended near or below parallel spins and wasn't followed up. The values are for the lowest of the other states. DFT often gives a metal weak moments that the real one lacks, so this one's may not be real.", "No state is clearly lower than this one, of those found from seven collinear starts. The list's distances and energies, per magnetic atom, are from rougher runs with fewer k-points, on the structure relaxed from parallel spins. With the two compared states relaxed and with the full k-points, the best other state lies 31 meV per magnetic atom higher. Most of the moment lies outside the spheres of the atoms that count as magnetic, so these energies aren't couplings between those atoms' spins. One rougher run, whose opposed spins are slight within the atomic spheres, ended 0.8 meV per magnetic atom below parallel spins, and isn't counted among the other states. So parallel spins may lead by less or not at all. The atoms that count as magnetic here are all of the Sr, all of the Sn and half of the Ge."]}}